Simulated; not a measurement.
{"formula": "Y3Ge5", "space_group": "Fdd2", "property": "surface energy and work function", "of": {"face": "(0 3 1)", "terminations": ["Ge, with Ge at 0.08 Å and 3 Y at 0.32 Å beneath it as cut", "Ge, with Ge at 1.35 Å and Ge at 1.48 Å beneath it as cut"]}, "method": {"name": "r²SCAN on a slab", "program": "dft", "known_error": "In our r²SCAN tests, work functions were 0.2 eV too low on average and up to 0.7 (37 faces of 16 crystals), and five elements' mean surface energies within 21% of measurement; compounds' are untested."}, "notes": ["The surface stress is rough: in our test on one face of a metal, it went from 0.8 to 1.9 N/m with the mesh and the thickness.", "The cut breaks 26.3 Y–Ge (2.95 to 3.47 Å) and 6.2 Ge–Ge (2.54 to 2.63 Å) bonds per nm², for the two new faces together.", "The slab's two sides differ, so its energy and stress are their means, and any pair of numbers is in the order of the terminations.", "The slab is bare and stoichiometric. A learned potential (PET-OMat) chose its cut and starting positions, from which r²SCAN relaxed it, with its middle held. A reconstruction may have been missed, and no other thickness was tried."], "caution": "Some of these results are doubtful; see the notes after them.", "values": {"mean_surface_energy_J_per_m2": 0.87, "work_function_eV": [3.81, 4.05], "mean_tensile_surface_stress_averaged_over_directions_N_per_m": 1.2, "outer_atoms_move_out_from_slab_middle_A": [{"Ge": 0.23}, {"Ge": -1.07}]}, "structure": {"cell": {"a": 5.77, "b": 17.347, "c": 13.751}, "sites": [["Y", "8a", 0, 0, 0], ["Y", "16b", 0.0112, 0.1675, 0.5075], ["Ge", "8a", 0, 0, 0.444], ["Ge", "16b", -0.0025, 0.1627, 0.0864], ["Ge", "16b", 0.0569, 0.1845, 0.9057]], "relaxed_in": "r²SCAN", "starting_structure": "a calculated one from the Materials Project", "slab": {"atoms": 64, "thickness_A": 10.7, "surface_cell": {"a": 5.77, "b": 22.38, "gamma": 90.0}}}, "ground_state": {"method": "r²SCAN", "program": "dft", "energy_above_hull_meV_per_atom": 0, "magnetic_order": "none"}, "notes_on_the_results": {"notes": ["Relaxing forms new Ge–Ge bonds of 2.42 Å in place of severed ones.", "It moves Ge atoms by up to 1.6 Å, so the values are of a face that has rearranged, and may no longer end as it was cut.", "Another cut of this face gives 0.85 J/m², as the mean of its two sides.", "The remaining notes are on the crystal's structure and ground state.", "Learned potentials relaxed some other structures of this formula and put them higher, and DFT didn't calculate them, so one may still be lower."]}, "run_times": {"this_property": ["The learned potential PET-OMat, first guess at the structure, which DFT may not use (16 atoms): 10 s on 4 vCPUs (AMD EPYC).", "The learned potential PET-OMat, screening and relaxations of candidate slabs, 3 runs (at most 112 atoms): from 51 s (1 face) to 4.1 min (16 faces) on 16 vCPUs, summing to 6.0 min.", "r²SCAN relaxation in a fixed cell, 5 runs (cell with vacuum): from 5.9 min (32 atoms, 35 k-points, 6 steps) to 27 min (64 atoms, 14 k-points, 5 steps) on 16 vCPUs (AMD EPYC), summing to 97 min.", "r²SCAN single point, 8 runs: from 70 s (16 atoms, 750 k-points) to 9.3 min (64 atoms, 32 k-points, cell with vacuum) on 16 vCPUs (AMD EPYC), summing to 38 min.", "Together these used 37 vCPU-hours.", "These runs were for 5 cuts of its faces together."]}}